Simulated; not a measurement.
{"material": "amorphous SiO₂/largely crystalline HfO₂ with an oxide layer of 75% Gd and 25% Ge", "family": "dipole layers between amorphous silica and largely crystalline hafnia", "design": {"dopant": "Ge", "codopant": "Gd", "share": 75}, "added_cations_1e14_per_cm2": {"Gd": 5.44, "Ge": 1.81}, "method": "Learned potentials made this structure. NEP89 quenched the two films, and PET-MAD relaxed them, and then, with every mass set to 25 u, melted the middle of the stack at 5000 K, held it at 3200 K for 4.5 ps, cooled it to 1400 K in 9 ps and then to 100 K, and relaxed it. r²SCAN in VASP at 420 eV (PAW, Γ point, dipole correction) then relaxed it for up to 12 steps, towards 0.12 eV/Å. Atoms tagged 0 stayed where the potentials put them, and those tagged 2 moved as one body. A threshold shift is the vacuum step of a blank, which is the same stack with a layer of HfO₂, less this stack's. The learned potential is poor for open 4f shells, so it melted Y in place of Gd, and only the DFT relaxation tells the two apart. There Gd is trivalent, with its 4f electrons held in the core, so their levels are left out of the gap. Our DFT code has no PAW file of Eu, Gd or Yb with 4f in the core, so VASP calculated these cells. The undoped ones are our DFT code's.", "check_against_measurements": "This method missed its check: for six elements, differences between mean shifts were 0.32 V off, where 0.25 was allowed and predicting no change gives 0.44. That supports a large change's direction, and not its size. The other quantities are unchecked. Measured with Gd alone, in other stacks: about −0.35 V from a cap of unknown dose, though +0.11 V without the gate's silicon overlayer (Caraveo-Frescas et al., Applied Physics Letters, 2012). No measured shift was compared for Ge.", "limits": "There is no silicon channel, gate metal or fixed charge, and the layer was put at the interface by hand. The potentials have no explicit long-range electrostatics. PET-MAD's energies favour large dipoles more than r²SCAN's do, so it probably exaggerates differences between layers. The slab's free faces can set its gap. The melt's height is fixed by an assumed volume for each oxide, which the added thickness mostly repeats.", "note": "This is one small glass. Its step scatters from glass to glass by 0.6 to 1.2 V, depending on the layer, so only the mean of many is a prediction. A state's shares are of its weight inside VASP's PAW spheres, and another division would give other shares.", "zero_of_the_shifts": "The blank only adds HfO₂ to HfO₂, which should shift nothing, yet its vacuum step lies 0.26 ± 0.05 V from that of the stack with no layer, for an unknown cause. So the zero of these shifts is unsure by about that much, and those from the blank were mostly more negative than the measured ones.", "threshold_shift_of_all_cells_V": {"mean": -0.382, "standard_error": 0.074, "cells": 127, "mean_from_the_stack_with_no_layer": -0.122}, "r2SCAN": {"vacuum_step_hafnia_less_silica_eV": -0.823, "slab_gap_eV": 4.296, "highest_filled_state_shares": {"Si": 0.0, "O": 0.86, "Hf": 0.06, "Ge": 0.0, "Gd": 0.08}, "lowest_empty_state_shares": {"Si": 0.02, "O": 0.2, "Hf": 0.19, "Ge": 0.02, "Gd": 0.58}, "threshold_shift_V": -0.961, "largest_force_left_eV_per_angstrom": 0.188, "dopants": {"Gd": {"effective_coordination_number": 5.32, "oxygen_bond_angstrom": 2.311, "share_of_its_oxygens_on_Si": 0.35, "share_of_its_oxygens_on_Hf": 0.62}, "Ge": {"effective_coordination_number": 3.93, "oxygen_bond_angstrom": 1.754, "share_of_its_oxygens_on_Si": 0.38, "share_of_its_oxygens_on_Hf": 0.38}}, "Si_O_Si_bridges": 41, "oxygens_on_one_Si": 14, "O_O_bonds": 0}, "structure_from_the_learned_potentials": {"cell_angstrom": [10.5, 10.5, 29.0], "elements": "Si Si Si O O Si O Si O O O O O Si O Si O Si O O O Si O O Si O O O O O Si Si Si O Si Si O Si O O O O Si O Si O O O O O Si Si O O O Si Si O O O Si O O Si O O O O O O O O O O Hf O Hf Hf Hf O O Hf O O O O O O Hf Hf O Hf Hf O O Hf Hf O O Hf Hf Hf O O O Hf O Hf O Hf Hf O O O O O Hf O O Hf O O O O O O O O O O Hf O O O O O Hf O O Hf O O O Hf O O Ge Gd O Gd O O Gd Gd O O O O O Ge Gd O O Gd O", "tags": "011111111000010101011101111100100011001111100111110000000001000010010111211122221121122112212122121221212111221211121122111121211211222121222221111111111111111111111", "positions_angstrom": [[6.223, 4.49, 6.525], [5.393, 4.557, 9.38], [8.992, 2.03, 10.953], [1.098, 3.098, 19.676], [3.354, 5.892, 17.915], [2.428, 5.509, 9.849], [1.051, 4.879, 9.282], [1.008, 5.713, 12.545], [9.937, 5.741, 12.022], [4.187, 0.811, 5.874], [7.568, 8.087, 5.976], [6.368, 3.982, 8.053], [7.666, 4.291, 5.777], [6.544, 6.077, 13.968], [9.73, 7.758, 7.457], [4.665, 2.353, 11.467], [4.166, 2.169, 8.068], [9.308, 7.207, 11.604], [9.373, 4.705, 7.711], [10.044, 0.871, 11.487], [5.7, 2.007, 12.711], [1.837, 8.685, 12.986], [4.89, 8.663, 6.329], [0.844, 4.497, 13.561], [6.688, 6.966, 16.794], [5.879, 6.017, 9.994], [8.146, 6.985, 10.498], [3.061, 8.69, 14.055], [3.679, 10.112, 8.168], [10.27, 10.38, 7.185], [7.26, 10.297, 9.441], [9.988, 9.17, 8.198], [6.169, 7.696, 6.785], [6.127, 0.39, 8.35], [6.722, 7.406, 9.909], [10.201, 0.588, 13.102], [9.416, 6.224, 5.428], [9.2, 7.764, 5.922], [9.578, 3.055, 9.831], [2.2, 5.47, 11.477], [2.957, 0.916, 14.804], [0.062, 7.784, 10.751], [1.471, 8.247, 10.118], [8.571, 9.499, 8.876], [10.389, 3.931, 8.724], [2.481, 4.835, 15.846], [7.749, 1.048, 10.374], [5.469, 3.433, 10.524], [2.434, 7.096, 9.513], [6.602, 9.076, 10.5], [9.216, 4.729, 6.081], [3.746, 9.859, 6.548], [6.428, 7.874, 8.408], [5.076, 3.48, 5.919], [2.205, 9.547, 6.007], [0.645, 10.102, 5.851], [0.906, 2.618, 6.182], [0.977, 9.071, 8.819], [0.717, 1.18, 5.38], [3.758, 4.839, 9.196], [3.995, 2.358, 6.448], [5.842, 6.102, 6.487], [2.51, 2.918, 6.056], [4.596, 0.791, 8.831], [4.517, 1.029, 10.44], [0.59, 2.769, 7.802], [10.373, 3.712, 5.505], [2.245, 8.896, 11.417], [10.183, 8.895, 5.156], [8.125, 7.51, 16.39], [0.684, 9.759, 13.385], [5.873, 6.366, 15.508], [9.81, 4.479, 22.022], [8.372, 10.164, 16.468], [8.049, 4.334, 18.628], [4.578, 8.289, 19.915], [1.061, 0.344, 22.314], [6.31, 8.252, 23.411], [2.806, 3.006, 23.414], [6.31, 9.726, 22.022], [4.587, 3.004, 19.059], [9.95, 1.908, 19.755], [6.309, 1.754, 21.829], [1.071, 0.511, 20.123], [4.536, 0.618, 20.142], [4.558, 1.709, 23.787], [1.059, 1.714, 23.787], [3.978, 9.21, 16.432], [6.27, 1.868, 19.557], [9.809, 3.008, 23.414], [2.811, 9.729, 22.028], [9.69, 6.95, 19.707], [6.306, 3.005, 23.413], [1.093, 6.18, 20.118], [1.06, 6.962, 23.787], [9.812, 8.257, 23.416], [4.521, 9.675, 18.453], [2.81, 1.756, 21.828], [5.881, 8.021, 17.767], [4.559, 0.342, 22.313], [4.557, 5.591, 22.307], [8.27, 9.775, 18.461], [6.312, 7.003, 21.825], [4.636, 5.734, 20.23], [8.055, 1.71, 23.785], [1.096, 9.85, 18.091], [0.279, 1.899, 13.82], [2.814, 1.967, 19.537], [8.06, 6.959, 23.78], [1.059, 5.596, 22.311], [6.198, 7.0, 19.687], [1.055, 4.156, 23.84], [6.304, 0.16, 18.334], [7.518, 2.885, 14.69], [2.52, 2.91, 17.58], [4.558, 4.15, 23.835], [9.266, 3.949, 13.833], [2.47, 8.313, 18.415], [9.815, 1.758, 21.83], [2.81, 8.255, 23.414], [7.858, 8.173, 19.626], [0.874, 8.802, 16.31], [10.145, 8.684, 18.863], [9.513, 3.049, 18.095], [8.058, 4.152, 23.836], [7.976, 5.751, 20.206], [9.812, 9.729, 22.027], [8.19, 0.529, 20.075], [7.944, 3.06, 20.132], [6.308, 4.476, 22.022], [2.99, 6.836, 19.706], [9.975, 0.636, 18.074], [4.561, 6.957, 23.78], [2.808, 7.006, 21.827], [9.82, 7.008, 21.828], [5.578, 10.112, 14.265], [8.058, 5.591, 22.309], [1.261, 7.16, 13.299], [2.806, 4.478, 22.025], [8.059, 0.341, 22.314], [4.562, 9.399, 23.838], [8.058, 9.401, 23.839], [1.062, 9.404, 23.844], [3.971, 4.071, 17.061], [8.892, 8.141, 12.829], [6.323, 7.41, 13.116], [3.983, 10.068, 14.871], [6.961, 9.453, 12.838], [8.607, 2.946, 12.204], [9.422, 8.777, 15.157], [4.67, 3.167, 15.327], [2.86, 0.411, 18.2], [2.671, 7.417, 16.27], [8.527, 1.895, 16.375], [9.92, 3.575, 15.689], [8.094, 5.554, 14.108], [9.675, 5.649, 18.2], [6.633, 5.732, 17.936], [6.946, 2.81, 17.748], [5.913, 3.152, 14.056], [2.367, 2.859, 14.129], [3.301, 2.788, 12.168], [8.797, 0.081, 13.781], [0.723, 4.207, 17.401], [5.726, 4.779, 13.39]]}, "structure_after_r2SCAN": {"cell_angstrom": [10.5, 10.5, 29.0], "elements": "Si Si Si O O Si O Si O O O O O Si O Si O Si O O O Si O O Si O O O O O Si Si Si O Si Si O Si O O O O Si O Si O O O O O Si Si O O O Si Si O O O Si O O Si O O O O O O O O O O Hf O Hf Hf Hf O O Hf O O O O O O Hf Hf O Hf Hf O O Hf Hf O O Hf Hf Hf O O O Hf O Hf O Hf Hf O O O O O Hf O O Hf O O O O O O O O O O Hf O O O O O Hf O O Hf O O O Hf O O Ge Gd O Gd O O Gd Gd O O O O O Ge Gd O O Gd O", "tags": "011111111000010101011101111100100011001111100111110000000001000010010111211122221121122112212122121221212111221211121122111121211211222121222221111111111111111111111", "positions_angstrom": [[6.223, 4.49, 6.525], [5.427, 4.516, 9.372], [9.053, 1.946, 10.901], [1.282, 2.399, 19.405], [3.611, 5.35, 17.652], [2.495, 5.468, 9.71], [1.076, 4.865, 9.23], [1.1, 5.567, 12.378], [10.039, 5.574, 11.822], [4.187, 0.811, 5.874], [7.568, 8.087, 5.976], [6.368, 3.982, 8.053], [7.666, 4.291, 5.777], [6.748, 5.883, 13.703], [9.73, 7.758, 7.457], [4.764, 2.268, 11.441], [4.166, 2.169, 8.068], [9.404, 7.038, 11.408], [9.373, 4.705, 7.711], [10.132, 0.777, 11.372], [5.868, 1.801, 12.577], [1.959, 8.513, 12.839], [4.89, 8.663, 6.329], [0.972, 4.336, 13.373], [6.838, 6.441, 16.578], [5.884, 5.981, 9.988], [8.218, 6.896, 10.323], [3.242, 8.464, 13.81], [3.679, 10.112, 8.168], [10.27, 10.38, 7.185], [7.252, 10.268, 9.429], [9.988, 9.17, 8.198], [6.169, 7.696, 6.785], [6.127, 0.39, 8.35], [6.743, 7.361, 9.894], [10.305, 0.4, 12.971], [9.416, 6.224, 5.428], [9.2, 7.764, 5.922], [9.594, 3.021, 9.803], [2.328, 5.447, 11.336], [3.009, 0.611, 14.798], [0.176, 7.598, 10.594], [1.56, 8.146, 9.984], [8.571, 9.499, 8.876], [10.389, 3.931, 8.724], [2.691, 4.386, 15.639], [7.777, 1.002, 10.361], [5.515, 3.364, 10.479], [2.509, 7.036, 9.292], [6.633, 9.023, 10.478], [9.216, 4.729, 6.081], [3.746, 9.859, 6.548], [6.428, 7.874, 8.408], [5.076, 3.48, 5.919], [2.205, 9.547, 6.007], [0.645, 10.102, 5.851], [0.906, 2.618, 6.182], [0.977, 9.071, 8.819], [0.717, 1.18, 5.38], [3.812, 4.77, 9.092], [3.995, 2.358, 6.448], [5.842, 6.102, 6.487], [2.51, 2.918, 6.056], [4.596, 0.791, 8.831], [4.521, 0.966, 10.428], [0.59, 2.769, 7.802], [10.373, 3.712, 5.505], [2.358, 8.736, 11.274], [10.183, 8.895, 5.156], [8.285, 7.114, 16.424], [0.813, 9.597, 13.204], [6.037, 6.113, 15.209], [9.99, 3.781, 21.659], [8.52, 9.608, 16.101], [8.223, 3.671, 18.28], [4.739, 7.656, 19.692], [1.241, -0.354, 21.952], [6.49, 7.555, 23.049], [2.986, 2.308, 23.051], [6.49, 9.028, 21.66], [4.843, 2.371, 18.746], [10.112, 1.243, 19.401], [6.489, 1.056, 21.466], [1.227, -0.188, 19.781], [4.72, -0.012, 19.804], [4.738, 1.011, 23.424], [1.239, 1.016, 23.424], [4.191, 8.707, 16.188], [6.523, 1.164, 19.21], [9.989, 2.31, 23.051], [2.991, 9.031, 21.666], [9.797, 6.347, 19.378], [6.486, 2.307, 23.051], [1.257, 5.51, 19.674], [1.239, 6.264, 23.425], [9.992, 7.559, 23.053], [4.672, 9.039, 18.211], [2.99, 1.059, 21.466], [5.924, 7.366, 17.564], [4.739, -0.356, 21.951], [4.737, 4.893, 21.944], [8.435, 9.086, 18.054], [6.492, 6.305, 21.462], [4.795, 5.076, 19.892], [8.235, 1.012, 23.422], [1.272, 9.243, 17.83], [0.318, 1.682, 13.789], [3.024, 1.346, 19.206], [8.24, 6.262, 23.418], [1.238, 4.898, 21.948], [6.345, 6.34, 19.4], [1.235, 3.458, 23.478], [6.484, -0.543, 18.032], [7.743, 2.735, 14.604], [2.77, 2.396, 17.341], [4.738, 3.453, 23.472], [9.445, 3.808, 13.778], [2.673, 7.737, 18.127], [9.995, 1.061, 21.468], [2.99, 7.557, 23.051], [8.006, 7.511, 19.28], [1.072, 8.222, 16.017], [10.312, 8.054, 18.538], [9.765, 2.462, 17.789], [8.238, 3.454, 23.474], [8.108, 5.076, 19.865], [9.992, 9.031, 21.664], [8.38, -0.154, 19.705], [8.166, 2.388, 19.791], [6.488, 3.778, 21.659], [3.167, 6.253, 19.398], [10.147, 0.001, 17.707], [4.741, 6.26, 23.418], [2.988, 6.308, 21.464], [10.0, 6.31, 21.465], [5.682, 9.984, 14.216], [8.238, 4.893, 21.947], [1.31, 7.008, 13.177], [2.986, 3.781, 21.663], [8.239, -0.357, 21.951], [4.741, 8.701, 23.476], [8.238, 8.703, 23.477], [1.242, 8.707, 23.481], [4.264, 3.544, 16.957], [9.026, 7.976, 12.637], [6.478, 7.203, 12.838], [4.076, 9.788, 14.782], [7.068, 9.359, 12.787], [8.711, 2.833, 12.174], [9.607, 8.169, 14.894], [4.933, 2.882, 15.174], [3.025, -0.176, 17.888], [2.914, 6.855, 15.932], [8.875, 1.327, 15.96], [10.163, 3.404, 15.545], [8.334, 5.502, 13.992], [9.716, 5.082, 17.888], [6.769, 5.074, 17.556], [7.196, 2.096, 17.434], [6.152, 2.934, 13.911], [2.444, 2.626, 14.136], [3.446, 2.73, 12.191], [8.917, -0.097, 13.665], [0.986, 3.816, 17.341], [6.03, 4.527, 13.148]]}, "run_times": ["melt and quench of 2 cells with the learned potential PET-MAD, 64 runs (165 atoms): 3,140 to 6,475 s each on 4 vCPUs (AMD EPYC, Intel Xeon).", "r²SCAN relaxation in VASP, 128 runs (165 atoms): 1,196 to 7,557 s each on 16 vCPUs (AMD EPYC, Intel Xeon).", "HSE06 single point in VASP, 4 runs (165 atoms): 1,632 to 2,377 s each on 16 vCPUs (AMD EPYC)."]}